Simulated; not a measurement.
{"formula": "Cu2CdSiS4", "space_group": "I-42m", "property": "large polarons", "method": {"name": "r²SCAN, by Fröhlich's model and Feynman's solution of it, from the band masses, the Born charges and the vibrations at Γ", "program": "dft", "known_error": "In our tests on six simple semiconductors and halides, the electrons' coupling lay within 20% of the value that follows from measurements in five (listed by Devreese, arXiv:cond-mat/0004497) and was half of it in CuCl (whose measured phonon we took from memory), and holes, edges of d or f bands and compounds of Pb, Bi or Po weren't tested."}, "notes": ["Masses are in electron masses, at the polar phonons' energy from each band edge, and α is the Fröhlich coupling. The model leaves out short-range forces, which can trap a carrier whatever its α.", "Here k is in the reciprocal vectors of the cell that is given.", "The remaining notes are on the crystal's structure and ground state.", "r²SCAN puts Cu's and Ag's filled d levels too high, so such a compound's gap is typically 0.6 to 1.1 eV too narrow, and can close."], "caution": "Some of these results are doubtful; see the notes after them.", "structure": {"cell": {"a": 5.457, "c": 10.252}, "sites": [["Cu", "4d", 0, 0.5, 0.25], ["Cd", "2a", 0, 0, 0], ["Si", "2b", 0, 0, 0.5], ["S", "8i", 0.2186, 0.2186, 0.3705]], "relaxed_in": "r²SCAN", "starting_structure": "a calculated one from the Alexandria database"}, "values": {"electron_frohlich_coupling": 0.423, "electron_polaron_binding_meV": 14, "electron_polaron_mass_m_e": 0.24, "hole_frohlich_coupling": 0.892, "hole_polaron_binding_meV": 29, "hole_polaron_mass_m_e": 1.2, "mean_longitudinal_polar_phonon_meV": 32}, "ground_state": {"method": "r²SCAN", "program": "dft", "energy_above_hull_meV_per_atom": 0, "magnetic_order": "none"}, "notes_on_the_results": {"notes": ["ε∞ is 6.81 and ε₀ is 9.51, and 1/ε∞ − 1/ε₀, as a mean over directions, is 0.0416. The longitudinal polar modes that screen most lie between 8 and 65 meV. One mean stands for them only roughly.", "Electrons, at Γ: the conductivity mass is 0.22, and α uses ⟨√m⟩² = 0.22. Summed over the polar modes, α is 0.42, and with a mean phonon of 32 meV the length √(ħ/2mω) is 23.3 Å. The polaron is bound by 13.7 meV, and its mass is 0.24.", "Holes, at Γ: the conductivity mass is 1.0, and α uses ⟨√m⟩² = 0.96, over 2 bands. Summed over the polar modes, α is 0.89, and with a mean phonon of 32 meV the length √(ħ/2mω) is 11.1 Å. The polaron is bound by 29.1 meV, and its mass is 1.2. By direction and band, the masses run from about 0.29 to 4.0 or more, so one mass stands for them only roughly. Another valley at the zone-boundary point k = (0.5, 0.5, 0), 0.14 eV further from the gap, is left out.", "Each band within 0.12 eV of an edge is calculated out to 0.4 Å⁻¹ from it, and interpolated smoothly between the calculated directions. The conductivity mass is from the carriers' mean squared speed in those bands, by Boltzmann's weights. Their kT is set to two fifths of the phonons' energy, so that a parabolic band's current would be carried at that energy.", "For the coupling and the range of masses, a band is taken as a parabola in each direction, which understates α and the polaron's mass where it flattens further out. Where it doesn't reach the phonons' energy, the parabola is fitted where it comes nearest to that, and is rough. In the coupling, a split-off band counts by its Boltzmann factor at 300 K, or is left out if it's over 0.04 eV away and flat in some direction. A polaron's mass is the conductivity mass times the factor that Feynman's whole solution gives for the ellipsoid that best fits its band.", "With so narrow a calculated gap, ε∞ and a light band's mass can be far off, and the polarons' values with them."]}, "run_times": {"this_property": ["r²SCAN DFPT Γ-point phonons, permittivity and Born charges with their ground state (8 atoms, 147 k-points, further k-points of its own for the field's response): 37 s on 16 vCPUs (AMD EPYC).", "r²SCAN single point with band energies, 4 runs (8 atoms, 75 k-points): from 8 s (bands at 13 k-points) to 12 s (bands at 49 k-points) on 4 vCPUs (AMD EPYC), summing to 39 s.", "Together these used 12 vCPU-minutes."]}}